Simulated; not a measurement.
{"formula": "AgBS2", "space_group": "R3c", "property": "point defect", "of": {"defect": "Be on B's site"}, "method": {"name": "r²SCAN supercell at one k-point, searched from several starting structures in PBEsol, corrected for its size, and set against HSE06's band edges", "program": "VASP 6.6.1, with our DFT code for the band edges and the permittivity, and pydefect 0.10.1 for the correction", "known_error": "Twenty-four acceptors' levels were 0.26 eV from measured ones on average, and mostly too deep; formation energies were 0.5 eV off for Schottky and Frenkel pairs, nearly all in halides, and a like calculation of neutral oxygen vacancies was 0.8 eV off."}, "notes": ["Charges from +1 to −1 were calculated, in a supercell of 48 atoms whose images lie 10.2 Å apart. There, at one mean-value k-point, away from Γ, VASP relaxed eight defect structures with PBEsol, and then, with r²SCAN, the best at each charge that the defect held. A relaxation stops, often at its first step in the second functional, once it is predicted to gain under 4 meV more in the first or 8 meV in the second, and that gain is counted. One that runs out of steps may have up to 50 meV left. The size correction (after Kumagai and Oba) uses a static permittivity of 5.0 to 7.4 by axis.", "The remaining notes are on the crystal's structure and ground state.", "r²SCAN puts Cu's and Ag's filled d levels too high, so such a compound's gap is typically 0.6 to 1.1 eV too narrow, and can close."], "caution": "Some of these results are doubtful; see the notes after them.", "values": {"host_band_gap_eV": 3.04, "stable_charges": [0, -1], "further_charges_may_be_stable": true, "transition_levels": [{"charges": "0/-1", "above_valence_band_eV": null, "below_conduction_band_eV": null}], "formation_energy_with_fermi_level_at_valence_band_top_eV": {"0": null, "-1": 2.17}, "formation_energy_with_fermi_level_in_mid_gap_eV": 0.66, "growth_for_these_energies": {"favours_the_defect": "most", "chemical_potentials_from_elements_at_0_K_eV": {"Be": -2.26, "B": -1.01}, "in_equilibrium_with": ["solid Ag₃BS₃ (structure by analogy)", "solid BS₂", "solid BeS from the Materials Project"]}}, "structure": {"cell": {"a": 15.517, "c": 7.322}, "sites": [["Ag", "18b", 0.0131, 0.4686, 0], ["B", "18b", 0.021, 0.1208, 0.6265], ["S", "18b", 0.0429, 0.2461, 0.6417], ["S", "18b", 0.131, 0.0229, 0.1217]], "relaxed_in": "r²SCAN", "starting_structure": "a guess, made by putting other elements into another crystal's structure, and relaxing or resizing it with learned potentials"}, "ground_state": {"method": "r²SCAN", "program": "our DFT code", "energy_above_hull_meV_per_atom": 0, "magnetic_order": "none"}, "notes_on_the_results": {"notes": ["Aligned by the mean electrostatic potential, HSE06's valence-band top lies 0.47 eV below r²SCAN's, and its conduction-band bottom 0.24 eV above r²SCAN's, whose gap is 2.33 eV with the supercell's settings. Unless it is said below, a deep level stays put while those edges move, so its depth changes by that edge's shift.", "The level (0/−1) isn't settled: at a charge of 0, no state was found that holds its hole, but with a calculated band mass of 20 free-electron masses that would be bound too tightly for a hydrogen-like model. It isn't known whether the defect can turn positive.", "At a charge of −1, it has 3 S at 1.97 to 2.00 Å, where B had 3 S at 1.81 Å.", "These further numbers aren't settled. With a calculated band mass of 20 free-electron masses, a hydrogen-like model would bind the hole at a charge of 0 by roughly 6.5 eV, though it doesn't hold for so tight an orbit.", "These numbers aren't settled, and are only for information. With the Fermi level at the valence-band top, the formation energy came out at 1.93 eV or less at a charge of 0. A bound isn't a run's energy, but that of the next charge with a weakly bound carrier added.", "With the Fermi level less than 0.86 eV below the conduction-band bottom its energy is below zero, so it would form until it had pushed the Fermi level back.", "Only the nearest neighbours are listed, so longer bonds may be left out. HSE06 often makes so wide a gap too narrow, by a few tenths of an eV or, in the widest, by over 2 eV, so levels may lie further from one edge or both than is given, and one just inside the true gap may be missed. The edges' error also passes into the formation energies of charged states, and of those with a shallow or localised carrier.", "The remaining notes are on the crystal's structure and ground state.", "Only estimates put some other structures of this formula higher, so one may still be lower. They rest partly on stored DFT results in our DFT code's r²SCAN+rVV10, shifted by a fit to the scale of our DFT code's r²SCAN, and partly on a structure that a learned potential relaxed, and DFT didn't."]}, "run_times": {"this_property": ["Our DFT code, r²SCAN single point (24 atoms, 28 k-points): 29 s on 4 vCPUs (Intel Xeon).", "Our DFT code, HSE06 single point with band energies (24 atoms, 28 k-points, bands at 2 k-points): 3.8 min on 16 vCPUs (AMD EPYC).", "Our DFT code, r²SCAN single point with band energies (24 atoms, 54 k-points, bands at 4 k-points): 52 s on 4 vCPUs (Intel Xeon).", "Our DFT code, r²SCAN DFPT Γ-point phonons, permittivity and Born charges with their ground state (24 atoms, 32 k-points, further k-points of its own for the field's response): 95 s on 16 vCPUs (AMD EPYC).", "pydefect, finite-size charge corrections, 7 runs: 2 s each on 4 vCPUs (Intel Xeon), summing to 14 s.", "Its runs, timed or not, include those on the perfect crystal, and any on an element, but not those behind its hull of competing phases."]}}